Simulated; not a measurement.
{"series": "The residual resistivity of HfN (rock salt) with vacancies on sites of Hf", "what_changes": "their number", "about": "These values are gathered from the members' own records, and the series may have further members that aren't given here. A pair of members is compared in the methods that have both. The methods disagree on it if two put it in opposite orders, each by more than any stated margin, and it's otherwise too close to tell if one is within that margin. Signs are counted likewise. A percentage is null where the mean size is within the margin. Agreement between methods doesn't show that they're right.", "quantities": [{"quantity": "the residual resistivity, in µΩ·cm", "methods_and_checks": ["The Kubo–Greenwood formula on plane-wave DFT in VASP, with our own extrapolation from an added scattering rate η to none, in three random supercells of about 200 sites, with their atoms at rest after relaxations by a learned potential and then PBEsol. The cells' scatter leaves a value unsure by several per cent or more, in all the methods alike, so close members' order is unsure. We didn't calculate whether a crystal would hold so much disorder. We compared about 680 of our results with about 3 defects for each 100 sites, in PBEsol, with the dilute limit by another method and program, which they needn't match exactly. In hosts with ample carriers, about 530 defects with no spin gave a median of 0.99 times that limit, with four fifths between 0.78 and 1.22 times, and all between 0.3 and 2.5. Another 70 weak scatterers, whose limit is under 5 µΩ·cm, gave 0.8 to 2.3 times, and 34 that were run with spin 0.2 to 1.9. In semimetals and other hosts with few carriers, 46 gave 0.1 to 3.3 times. That leaves out the cases that we call unresolved and ten whose guests lay in another place, and no larger amount was compared. The functionals share these errors, so their spread is no bound on them. This method narrowly passed its lab check on crystals. r²SCAN (or PBEsol, for three with moments) was off by a factor of 1.32 on average, where our limit for passing is 1.35, against the measured residual resistivities of 21 crystals with 2 to 26% of vacancies or solutes. It gave 0.6 to 1.3 times the measured value, but 3.5 times for one nitride whose perfect crystal is unstable. It put in the right order all ten pairs that differ only in amount, and whose measured values differ by over 20%. None had interstitials or exchanged atoms, and none was of NiAl, TiN, Ru, Mo, Rh or Ir."], "members": [{"member": "2.9 for each 100 of all its sites, which is 6% of its Hf sites", "r²SCAN": 15.5, "PBEsol": 15.2, "LDA": 15.3}, {"member": "5.8 for each 100 of all its sites, which is 12% of its Hf sites", "r²SCAN": 54.2, "PBEsol": 53.1, "LDA": 53.4}, {"member": "12.0 for each 100 of all its sites, which is 24% of its Hf sites", "note": "In r²SCAN, PBEsol and LDA the cells differ so much that the value is over 15% unsure. In r²SCAN, PBEsol and LDA the cells have so few levels near the Fermi level that the extrapolation is doubtful. Above about 300 µΩ·cm, localisation and the functionals' too small gaps matter, so the true value may be far higher. It may even be an insulator, for which this method gives a finite value too.", "r²SCAN": 1940.0, "PBEsol": 1710.0, "LDA": 1690.0}], "agreement": {"margin": 2.0, "all methods": {"on_each_member's_sign": {"agree": 3, "disagree": 0}, "on_each_pair's_order": {"agree": 3, "disagree": 0}}, "PBEsol against r²SCAN": {"on_each_member's_sign": {"agree": 3, "disagree": 0}, "on_each_pair's_order": {"agree": 3, "disagree": 0}, "mean_difference": -77.1, "mean_absolute_difference_as_percent_of_the_mean_size": 11.5, "mean_absolute_difference_in_changes_between_members_as_percent_of_their_mean_size": 11.9}, "LDA against r²SCAN": {"on_each_member's_sign": {"agree": 3, "disagree": 0}, "on_each_pair's_order": {"agree": 3, "disagree": 0}, "mean_difference": -83.7, "mean_absolute_difference_as_percent_of_the_mean_size": 12.5, "mean_absolute_difference_in_changes_between_members_as_percent_of_their_mean_size": 13.0}}}]}